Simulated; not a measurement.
{"formula": "La8CoRhPd2", "space_group": "P2/m", "property": "electric field gradients and quadrupole couplings", "method": {"name": "r²SCAN", "program": "our DFT code", "known_error": "In our tests on 74 crystals, 83 quadrupole couplings of various elements lay typically 10% from the measured ones, and within 25% four times in five, though small ones can be far off."}, "notes": ["The gradients are for atoms at rest. Vzz is the tensor's principal value of largest size. A coupling is the size of eQVzz/h, for the isotope's tabulated quadrupole moment Q (Stone, IAEA, INDC(NDS)-0833, 2021). A site's number counts its element's sites in the structure's order.", "The gradient at Pd is what is left of large parts that cancel. In our repeats of gradients over 0.3 × 10²¹ V/m² that passed our other checks, our DFT code's and VASP's sizes differed by over a quarter at 3 of 36 sites of Pd and 12 of 55 of Pt.", "The remaining notes are on the crystal's structure and ground state.", "r²SCAN puts the magnetic metals Cr, Fe and Co too low in energy beside many of their compounds, so one that has been made can seem unstable, most of all where that element is among its competing phases."], "caution": "Some of these results are doubtful; see the notes after them.", "structure": {"cell": {"a": 6.119, "b": 8.833, "c": 7.024, "beta": 95.21}, "sites": [["La", "2m", 0.3962, 0, 0.2385], ["La", "2n", 0.4065, 0.5, 0.2406], ["La", "4o", 0.1045, 0.2403, 0.7721], ["Co", "1a", 0, 0, 0], ["Rh", "1b", 0, 0.5, 0], ["Pd", "2l", 0.5, 0.2505, 0.5]], "relaxed_in": "r²SCAN", "starting_structure": "a calculated one from the Alexandria database"}, "values": {"sites": {"La1": {"Vzz_1e21_V_per_m2": 8.55, "asymmetry": 0.45, "isotope": "139La", "quadrupole_coupling_size_MHz": 42.6, "highest_NQR_line_MHz": 8.94}, "La2": {"Vzz_1e21_V_per_m2": 7.25, "asymmetry": 0.93, "isotope": "139La", "quadrupole_coupling_size_MHz": 36.1, "highest_NQR_line_MHz": 7.02}, "La3": {"Vzz_1e21_V_per_m2": 4.93, "asymmetry": 0.67, "isotope": "139La", "quadrupole_coupling_size_MHz": 24.6, "highest_NQR_line_MHz": 5.01}, "Co": {"Vzz_1e21_V_per_m2": 3.98, "asymmetry": 0.48, "Vzz_axis": "along b", "isotope": "59Co", "quadrupole_coupling_size_MHz": 40.4, "highest_NQR_line_MHz": 8.46}, "Rh": {"Vzz_1e21_V_per_m2": -11.2, "asymmetry": 0.49}, "Pd": {"Vzz_1e21_V_per_m2": -16.8, "asymmetry": 0.45, "isotope": "105Pd", "quadrupole_coupling_size_MHz": 268, "highest_NQR_line_MHz": 77.6}}}, "ground_state": {"method": "r²SCAN", "program": "our DFT code", "energy_above_hull_meV_per_atom": 88, "magnetic_order": "none"}, "notes_on_the_results": {"notes": ["By Löwdin's projections, Co's d orbitals hold 7.95 electrons, and dxy + dx²−y² − (dxz + dyz)/2 − dz² is −0.02, with z along the axis of Vzz. These counts move charge from anions to cations, so they compare only between sites with like neighbours, and to about 0.03 electron. A positive imbalance makes Vzz more positive, but uneven p orbitals, which aren't counted, often outweigh it.", "At La1, La2, La3, Rh and Pd, a coarser mesh of k-points may change the gradient by up to a quarter, or by 0.04 × 10²¹ V/m² where it is small.", "Where the asymmetry is near 1, Vzz's sign and axis say little."]}, "run_times": {"this_property": ["Our DFT code, r²SCAN single point with electric field gradients, 2 runs (12 atoms): 21 s (224 k-points) and 47 s (540 k-points) on 16 vCPUs (AMD EPYC).", "Our DFT code, r²SCAN single point (12 atoms, 224 k-points): 28 s on 16 vCPUs (AMD EPYC).", "Together these used 26 vCPU-minutes."]}}